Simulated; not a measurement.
{"material": "amorphous SiO₂/largely crystalline HfO₂ with an oxide layer of 75% Sr and 25% Mg", "family": "dipole layers between amorphous silica and largely crystalline hafnia", "design": {"dopant": "Mg", "codopant": "Sr", "share": 75}, "added_cations_1e14_per_cm2": {"Mg": 1.81, "Sr": 5.44}, "method": "Learned potentials made this structure. NEP89 quenched the two films, and PET-MAD relaxed them, and then, with every mass set to 25 u, melted the middle of the stack at 5000 K, held it at 3200 K for 4.5 ps, cooled it to 1400 K in 9 ps and then to 100 K, and relaxed it. r²SCAN at 500 eV (PAW, Γ point, dipole correction) then relaxed it for up to 12 steps, towards 0.12 eV/Å. Atoms tagged 0 stayed where the potentials put them, and those tagged 2 moved as one body. The undoped stacks' and crystalline oxides' values were calculated beforehand in the DFT code, with the same PAW files. A threshold shift is the vacuum step of a blank, which is the same stack with a layer of HfO₂, less this stack's.", "check_against_measurements": "This method missed its check: for six elements, differences between mean shifts were 0.32 V off, where 0.25 was allowed and predicting no change gives 0.44. That supports a large change's direction, and not its size. The other quantities are unchecked. Measured with Sr alone, in other stacks: the most negative of five caps of unknown dose (Kirsch et al., Applied Physics Letters, 2008), whose shifts were 0.25 to 0.6 V in size (Sivasubramani et al., VLSI Symposium 2007).", "limits": "There is no silicon channel, gate metal or fixed charge, and the layer was put at the interface by hand. The potentials have no explicit long-range electrostatics. PET-MAD's energies favour large dipoles more than r²SCAN's do, so it probably exaggerates differences between layers. The slab's free faces can set its gap. The melt's height is fixed by an assumed volume for each oxide, which the added thickness mostly repeats.", "note": "This is one small glass. Its step scatters from glass to glass by 0.6 to 1.2 V, depending on the layer, so only the mean of many is a prediction. A state's shares are as the DFT code divides it among the atoms, and another division would give other shares.", "zero_of_the_shifts": "The blank only adds HfO₂ to HfO₂, which should shift nothing, yet its vacuum step lies 0.26 ± 0.05 V from that of the stack with no layer, for an unknown cause. So the zero of these shifts is unsure by about that much, and those from the blank were mostly more negative than the measured ones.", "threshold_shift_of_all_cells_V": {"mean": -1.016, "standard_error": 0.078, "cells": 127, "mean_from_the_stack_with_no_layer": -0.744}, "r2SCAN": {"vacuum_step_hafnia_less_silica_eV": 0.34, "slab_gap_eV": 3.342, "highest_filled_state_shares": {"Si": 0.0, "O": 0.95, "Hf": 0.04, "Sr": 0.0, "Mg": 0.0}, "lowest_empty_state_shares": {"Si": 0.34, "O": 0.62, "Hf": 0.0, "Sr": 0.03, "Mg": 0.01}, "threshold_shift_V": -2.181, "largest_force_left_eV_per_angstrom": 0.085, "dopants": {"Mg": {"effective_coordination_number": 4.34, "oxygen_bond_angstrom": 1.997, "share_of_its_oxygens_on_Si": 0.89, "share_of_its_oxygens_on_Hf": 0.22}, "Sr": {"effective_coordination_number": 5.51, "oxygen_bond_angstrom": 2.547, "share_of_its_oxygens_on_Si": 0.52, "share_of_its_oxygens_on_Hf": 0.59}}, "Si_O_Si_bridges": 41, "oxygens_on_one_Si": 13, "O_O_bonds": 0}, "structure_from_the_learned_potentials": {"cell_angstrom": [10.5, 10.5, 29.0], "elements": "Si O O O O Si Si O O O Si O Si O O Si Si O Si Si O O O O O O O Si O O Si O O O O O O O Si O Si Si O O Si O Si O O O O Si O O O O Si O O O Si O O Si O O Si O O Si Si Si O O O O Hf O O Hf Hf O O O O O Hf O O O O O Hf O O O Hf O O O O O O Hf O O Hf Hf Hf O O O O O Hf O O Hf Hf Hf O O Hf O O Hf O O O O Hf Hf O O Hf O Hf O Hf Hf O Hf Hf O Sr Sr O O O Sr O Mg O Mg O Sr Sr O Sr O", "tags": "1111101001001000110101010100110100111100100110101001001000011110010110111121112112111211121211222122111121221212211111122222212121221122221222221111111111111111", "positions_angstrom": [[5.673, 1.579, 13.738], [4.574, 7.473, 12.192], [1.115, 9.666, 12.324], [0.268, 9.099, 16.306], [0.107, 4.537, 15.783], [1.683, 9.349, 6.062], [9.253, 6.718, 9.794], [3.358, 4.165, 8.658], [4.925, 0.256, 5.82], [8.552, 7.876, 10.676], [9.61, 0.079, 6.246], [5.833, 0.377, 8.286], [3.829, 2.282, 11.592], [0.012, 7.313, 8.938], [5.95, 8.423, 5.49], [5.747, 9.278, 8.556], [7.786, 2.533, 10.051], [3.808, 3.78, 12.165], [7.364, 8.308, 6.334], [8.424, 0.844, 12.608], [2.105, 6.207, 7.905], [0.692, 4.838, 13.077], [8.967, 1.576, 6.068], [5.116, 0.307, 14.503], [4.511, 8.769, 7.611], [5.502, 8.661, 10.014], [7.072, 8.589, 7.918], [4.584, 9.181, 6.017], [9.812, 1.047, 13.351], [2.538, 1.192, 11.98], [1.116, 0.447, 8.367], [7.336, 1.537, 13.612], [8.209, 4.13, 6.758], [3.106, 8.949, 5.339], [7.283, 7.225, 12.968], [1.256, 7.086, 11.83], [8.408, 1.523, 11.092], [7.941, 9.8, 12.387], [8.014, 2.541, 6.99], [8.266, 6.064, 8.659], [8.302, 8.208, 12.266], [0.682, 6.831, 7.534], [0.907, 7.991, 6.455], [1.896, 2.916, 14.446], [4.188, 7.959, 10.749], [1.533, 2.036, 8.352], [1.698, 9.137, 15.498], [8.243, 2.182, 8.562], [1.665, 4.992, 10.405], [2.145, 10.183, 7.374], [6.48, 2.259, 6.582], [2.077, 10.292, 11.188], [10.131, 0.107, 7.804], [10.202, 5.732, 6.878], [5.228, 2.916, 14.528], [7.892, 6.78, 6.165], [8.597, 5.654, 7.109], [3.987, 2.076, 7.392], [8.492, 9.428, 5.927], [9.748, 5.609, 10.908], [0.738, 5.551, 11.624], [3.73, 6.601, 9.881], [6.92, 3.737, 10.432], [5.31, 1.259, 7.024], [0.48, 10.253, 5.368], [3.702, 2.032, 9.983], [3.064, 2.584, 8.59], [1.137, 0.068, 9.92], [3.16, 9.225, 10.728], [2.675, 5.5, 9.225], [0.783, 8.192, 12.895], [1.245, 4.39, 14.648], [3.135, 8.584, 16.108], [2.008, 0.136, 17.995], [1.872, 9.174, 21.847], [4.957, 6.052, 15.012], [7.139, 9.268, 18.046], [4.931, 5.344, 17.816], [8.871, 9.174, 21.846], [3.75, 6.498, 16.462], [3.589, 9.213, 18.415], [3.623, 8.847, 23.66], [3.681, 7.779, 19.861], [9.691, 8.045, 13.147], [0.167, 0.056, 19.99], [1.868, 1.201, 21.646], [0.017, 3.983, 17.946], [0.204, 5.223, 19.788], [3.599, 5.262, 20.065], [5.371, 3.922, 21.846], [7.082, 2.508, 19.459], [8.872, 3.925, 21.849], [5.363, 6.598, 19.492], [4.915, 2.624, 17.813], [3.621, 1.154, 23.6], [0.12, 6.407, 23.611], [3.623, 10.286, 22.129], [1.902, 2.914, 17.864], [7.122, 6.405, 23.605], [1.873, 3.925, 21.844], [8.98, 8.028, 18.02], [7.09, 0.026, 19.951], [5.318, 10.425, 17.977], [5.374, 1.375, 19.492], [0.124, 3.596, 23.659], [7.002, 7.793, 19.446], [5.371, 7.701, 23.236], [0.121, 10.288, 22.13], [3.536, 3.938, 18.521], [7.12, 3.596, 23.661], [9.101, 2.624, 17.523], [0.121, 8.849, 23.659], [8.869, 1.202, 21.649], [3.55, 2.518, 19.946], [1.84, 6.639, 19.585], [5.176, 1.563, 12.15], [2.285, 5.56, 17.817], [8.792, 1.496, 19.468], [8.821, 6.578, 19.482], [8.871, 7.702, 23.237], [8.873, 6.453, 21.652], [3.623, 6.405, 23.608], [5.371, 2.45, 23.235], [5.369, 1.2, 21.65], [0.121, 1.155, 23.602], [1.806, 1.463, 19.528], [7.12, 8.847, 23.66], [3.643, 0.005, 20.008], [5.369, 6.448, 21.652], [0.066, 7.751, 19.909], [8.872, 2.45, 23.235], [1.871, 7.702, 23.24], [8.849, 0.029, 18.058], [7.074, 5.349, 19.941], [0.122, 5.04, 22.137], [5.372, 9.172, 21.844], [3.622, 5.039, 22.135], [7.122, 1.154, 23.607], [0.122, 9.199, 18.462], [7.122, 5.037, 22.134], [1.87, 6.453, 21.655], [1.872, 2.45, 23.232], [7.123, 10.288, 22.133], [3.621, 3.596, 23.66], [5.606, 8.466, 14.381], [3.57, 1.416, 16.079], [2.532, 5.32, 15.049], [9.004, 5.42, 17.809], [1.833, 8.111, 18.218], [6.985, 3.971, 17.577], [1.446, 7.985, 14.328], [3.992, 4.353, 14.138], [0.057, 2.58, 19.591], [1.232, 1.304, 13.566], [5.006, 7.812, 17.668], [5.898, 5.487, 11.836], [9.244, 7.135, 15.804], [7.446, 9.071, 16.075], [9.028, 0.649, 15.771], [1.854, 0.11, 14.918]]}, "structure_after_r2SCAN": {"cell_angstrom": [10.5, 10.5, 29.0], "elements": "Si O O O O Si Si O O O Si O Si O O Si Si O Si Si O O O O O O O Si O O Si O O O O O O O Si O Si Si O O Si O Si O O O O Si O O O O Si O O O Si O O Si O O Si O O Si Si Si O O O O Hf O O Hf Hf O O O O O Hf O O O O O Hf O O O Hf O O O O O O Hf O O Hf Hf Hf O O O O O Hf O O Hf Hf Hf O O Hf O O Hf O O O O Hf Hf O O Hf O Hf O Hf Hf O Hf Hf O Sr Sr O O O Sr O Mg O Mg O Sr Sr O Sr O", "tags": "1111101001001000110101010100110100111100100110101001001000011110010110111121112112111211121211222122111121221212211111122222212121221122221222221111111111111111", "positions_angstrom": [[5.539, 1.231, 13.656], [4.633, 7.354, 12.146], [1.048, 9.476, 12.233], [0.075, 8.439, 16.107], [-0.129, 4.03, 15.547], [1.683, 9.349, 6.062], [9.264, 6.653, 9.786], [3.358, 4.165, 8.658], [4.925, 0.256, 5.82], [8.564, 7.751, 10.726], [9.61, 0.079, 6.246], [5.833, 0.377, 8.286], [3.766, 2.063, 11.542], [0.012, 7.313, 8.938], [5.95, 8.423, 5.49], [5.747, 9.278, 8.556], [7.672, 2.405, 10.045], [3.713, 3.547, 12.117], [7.364, 8.308, 6.334], [8.256, 0.607, 12.541], [2.105, 6.207, 7.905], [0.545, 4.554, 12.915], [8.967, 1.576, 6.068], [4.958, -0.107, 14.277], [4.511, 8.769, 7.611], [5.519, 8.654, 10.007], [7.072, 8.589, 7.918], [4.584, 9.181, 6.017], [9.675, 0.798, 13.21], [2.506, 0.976, 11.943], [1.116, 0.447, 8.367], [7.197, 1.274, 13.586], [8.209, 4.13, 6.758], [3.106, 8.949, 5.339], [7.309, 6.918, 13.015], [1.084, 6.91, 11.69], [8.184, 1.269, 11.02], [7.756, 9.554, 12.409], [8.014, 2.541, 6.99], [8.266, 6.064, 8.659], [8.231, 7.997, 12.31], [0.682, 6.831, 7.534], [0.907, 7.991, 6.455], [1.813, 2.59, 14.232], [4.246, 7.874, 10.721], [1.533, 2.036, 8.352], [1.534, 8.681, 15.405], [8.243, 2.182, 8.562], [1.659, 4.883, 10.338], [2.145, 10.183, 7.374], [6.48, 2.259, 6.582], [2.046, 10.107, 11.135], [10.131, 0.107, 7.804], [10.202, 5.732, 6.878], [5.031, 2.494, 14.516], [7.892, 6.78, 6.165], [8.597, 5.654, 7.109], [3.987, 2.076, 7.392], [8.492, 9.428, 5.927], [9.698, 5.409, 10.762], [0.651, 5.351, 11.52], [3.753, 6.55, 9.853], [6.84, 3.61, 10.491], [5.31, 1.259, 7.024], [0.48, 10.253, 5.368], [3.664, 1.915, 9.932], [3.064, 2.584, 8.59], [1.129, -0.023, 9.884], [3.138, 9.065, 10.675], [2.675, 5.5, 9.225], [0.708, 7.998, 12.799], [1.054, 4.01, 14.467], [2.999, 8.171, 15.997], [1.794, -0.506, 17.768], [1.632, 8.452, 21.6], [4.756, 5.554, 14.761], [6.906, 8.612, 17.878], [4.714, 4.712, 17.54], [8.631, 8.452, 21.598], [3.579, 5.948, 16.287], [3.376, 8.571, 18.216], [3.383, 8.126, 23.412], [3.471, 7.087, 19.606], [9.637, 7.936, 13.176], [-0.054, -0.626, 19.756], [1.628, 0.48, 21.398], [-0.231, 3.317, 17.708], [-0.014, 4.531, 19.51], [3.379, 4.577, 19.823], [5.132, 3.201, 21.598], [6.867, 1.818, 19.204], [8.632, 3.204, 21.602], [5.162, 5.913, 19.274], [4.7, 1.997, 17.612], [3.381, 0.433, 23.352], [-0.12, 5.686, 23.363], [3.383, 9.565, 21.882], [1.664, 2.287, 17.613], [6.882, 5.684, 23.358], [1.633, 3.204, 21.597], [8.726, 7.348, 17.789], [6.847, -0.665, 19.696], [5.082, 9.81, 17.736], [5.141, 0.728, 19.271], [-0.116, 2.874, 23.411], [6.79, 7.114, 19.263], [5.131, 6.98, 22.988], [-0.119, 9.567, 21.883], [3.302, 3.291, 18.277], [6.88, 2.874, 23.413], [8.895, 1.945, 17.246], [-0.119, 8.128, 23.411], [8.629, 0.48, 21.401], [3.301, 1.856, 19.698], [1.623, 5.967, 19.346], [5.117, 1.334, 12.05], [2.115, 4.947, 17.574], [8.574, 0.813, 19.253], [8.577, 5.879, 19.242], [8.631, 6.98, 22.989], [8.633, 5.732, 21.404], [3.383, 5.684, 23.36], [5.131, 1.729, 22.988], [5.129, 0.479, 21.402], [-0.119, 0.434, 23.354], [1.564, 0.805, 19.3], [6.88, 8.126, 23.412], [3.413, -0.657, 19.78], [5.129, 5.727, 21.404], [-0.172, 7.052, 19.673], [8.632, 1.729, 22.987], [1.631, 6.981, 22.992], [8.65, -0.653, 17.86], [6.831, 4.646, 19.682], [-0.118, 4.319, 21.889], [5.133, 8.451, 21.596], [3.382, 4.318, 21.887], [6.882, 0.433, 23.359], [-0.123, 8.502, 18.261], [6.882, 4.316, 21.886], [1.63, 5.732, 21.407], [1.632, 1.729, 22.984], [6.883, 9.567, 21.885], [3.381, 2.875, 23.412], [5.425, 8.08, 14.386], [3.427, 0.774, 15.96], [2.288, 4.98, 14.888], [8.737, 4.738, 17.565], [1.619, 7.46, 17.999], [6.759, 3.271, 17.298], [1.511, 7.651, 14.115], [3.711, 3.841, 14.085], [-0.185, 1.91, 19.35], [1.08, 0.944, 13.488], [4.875, 7.215, 17.453], [5.748, 5.213, 12.131], [8.955, 6.527, 15.57], [7.274, 8.53, 15.889], [8.926, -0.02, 15.594], [1.53, -0.3, 14.882]]}, "run_times": ["melt and quench of 2 cells with the learned potential PET-MAD, 64 runs (160 atoms): 2,063 to 6,401 s each on 4 vCPUs (AMD EPYC, Intel Xeon).", "r²SCAN relaxation, 127 runs (160 atoms): 87 to 799 s each on 16 vCPUs (AMD EPYC, Intel Xeon).", "HSE06 single point, 4 runs (160 atoms): 402 to 529 s each on 16 vCPUs (AMD EPYC)."]}